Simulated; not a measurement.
{"formula": "ScAl3C3", "space_group": "P6_3/mmc", "property": "electronic permittivity and Born charges", "method": {"name": "HSE06 perturbation theory, with the ions held, on the structure from r²SCAN", "program": "dft", "known_error": "In our tests of HSE06 on 19 crystals without moments, the electronic permittivity was typically 2% from the measured one, and at worst 35% too low."}, "notes": ["Those differ slightly, which adds to the error of any difference between the runs, and can by itself fail a check.", "The indices and the reflectance, at normal incidence, hold well below the gap and above the vibrations, and the polarisability is by Clausius and Mossotti's relation. A single permittivity is a mean over directions, and the single index and the reflectance follow from the mean electronic permittivity. The principal indices are listed lowest first, and the birefringence is their spread.", "Tensors have x along a and y in the plane of a and b, and a Born tensor is that of the atom at its site's listed position, with a row for each direction of the field. An element's sites are numbered in the structure's order.", "The structure's stability wasn't tested in HSE06.", "The remaining notes are on the crystal's structure and ground state.", "In an intermetallic compound, boride, carbide or silicide of a transition metal, the gap in r²SCAN can be too wide as well as too narrow."], "caution": "Some of these results are doubtful; see the notes after them.", "structure": {"cell": {"a": 3.346, "c": 16.722}, "sites": [["Sc", "2a", 0, 0, 0], ["Al", "2c", "1/3", "2/3", 0.25], ["Al", "4f", "1/3", "2/3", 0.6295], ["C", "2d", "1/3", "2/3", 0.75], ["C", "4f", "1/3", "2/3", 0.0869]], "relaxed_in": "r²SCAN", "starting_structure": "a calculated one from the Materials Project"}, "values": {"electronic_permittivity": 9.06, "refractive_index": 3.01, "principal_refractive_indices": [2.949, 2.949, 3.126], "birefringence": 0.177, "reflectance_below_the_gap": 0.251, "electronic_polarisability_Å3_per_formula_unit": 14.1, "electronic_permittivity_tensor": [[8.7, 0, 0], [0, 8.7, 0], [0, 0, 9.77]], "born_charges_e": [{"site": "Sc", "mean": 3.55, "tensor": [[3.81, 0, 0], [0, 3.81, 0], [0, 0, 3.05]]}, {"site": "Al1", "mean": 2.85, "tensor": [[2.35, 0, 0], [0, 2.35, 0], [0, 0, 3.84]]}, {"site": "Al2", "mean": 2.45, "tensor": [[2.25, 0, 0], [0, 2.25, 0], [0, 0, 2.83]]}, {"site": "C1", "mean": -3.37, "tensor": [[-2.75, 0, 0], [0, -2.75, 0], [0, 0, -4.62]]}, {"site": "C2", "mean": -3.96, "tensor": [[-3.96, 0, 0], [0, -3.96, 0], [0, 0, -3.97]]}]}, "ground_state": {"method": "r²SCAN", "program": "dft", "energy_above_hull_meV_per_atom": 0, "magnetic_order": "none"}, "notes_on_the_results": {"notes": ["Where the gap without exact exchange is narrow or closed, as it is here, HSE06's electronic permittivity can be far off.", "The remaining notes are on the crystal's structure and ground state.", "The crystal's relaxation began in space group P6_3mc with 14 atoms in the primitive cell, and ended within 0.03 Å of the higher symmetry of space group P6_3/mmc."]}, "run_times": {"this_property": ["HSE06 single point (14 atoms, 54 k-points): 12 s on 16 vCPUs (AMD EPYC).", "HSE06 DFPT permittivity and Born charges with their ground state (14 atoms, 54 k-points): 5.0 min on 16 vCPUs (AMD EPYC).", "HSE06 DFPT permittivity and Born charges with their ground state (14 atoms, 162 k-points, 200-point k-mesh for the field's response in a reduced basis, 1,296-point k-mesh for the sum of the electric susceptibility, 16-point k-mesh for the exact exchange in that response): 8.8 min on 32 vCPUs (AMD EPYC).", "r²SCAN DFPT permittivity and Born charges with their ground state (14 atoms, 54 k-points): 52 s on 4 vCPUs (AMD EPYC).", "r²SCAN DFPT permittivity and Born charges with their ground state (14 atoms, 128 k-points, 363-point k-mesh for the density and further k-points of its own for the field's response): 30 s on 16 vCPUs (AMD EPYC).", "Together these used 6.3 vCPU-hours."]}}